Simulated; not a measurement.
{"formula": "NaMgIrO4", "space_group": "Imma", "property": "orbital make-up of the electronic states", "method": {"name": "r²SCAN, with Löwdin's projections of the states", "program": "our DFT code", "known_error": "In our tests on 61 crystals, our DFT code and VASP agreed within 0.05 eV on a centre and 1 point on a share nine times in ten, but another choice of orbitals often changes a share by 10 to 60% of itself, and typically moves a centre by 0.1 eV, or by 0.3 for an early metal's d and 0.7 for a metal's p."}, "notes": ["Our DFT code projects the states on free atoms' orbitals, made orthogonal by Löwdin's method, and our own script averages over energy, so counts and shares are approximate.", "A shell's centre is the mean energy of the middle 80% of its filled states, over all its element's atoms, and its marks are the means around their 10% and 90% points. Its count includes its share of the bonds, so a formally empty shell has one too.", "What a shell has below the lowest energy that is counted, as in the 2s bands of N, O and F, is left out, so its count can be short.", "Energies are from the valence-band top, and states are counted down to −12 eV. A shell may have gaps between its marks, so its centre is a mean and needn't be a level. Weight in a distant band can pull a mark far out, and the centre too.", "The shares of the highest filled and the lowest empty state are means over any states that are degenerate with them. Those within 0.3 eV can differ, since a flatter band nearby can outweigh that state.", "The rest of the states lies in shells that aren't named, such as most elements' outer s, or in no orbital, as between the atoms. Most metals' empty p shells aren't projected on, so their neighbours' counts and shares take in part of that weight.", "These states are calculated without spin–orbit coupling, which would split Ir 5d.", "The remaining notes are on the crystal's structure and ground state.", "With spin–orbit coupling a gap in r²SCAN is usually too narrow, so it needn't be nearer the real one than the gap without.", "The magnetic orders were compared without spin–orbit coupling, which is strong on Ir, and can change which is lowest.", "r²SCAN can choose the wrong magnetic order, or give one to a crystal that really has none."], "caution": "The crystal's structure or ground state is in some doubt; see the notes after the results.", "structure": {"cell": {"a": 6.297, "b": 6.316, "c": 8.53}, "sites": [["Na", "4e", 0, 0.25, 0.6331], ["Mg", "4c", 0.25, 0.25, 0.25], ["Ir", "4a", 0, 0, 0], ["O", "8h", 0, 0.035, 0.2221], ["O", "8i", 0.2009, 0.25, 0.003]], "relaxed_in": "r²SCAN", "starting_structure": "a calculated one from the Alexandria database"}, "values": {"filled_shells": {"Ir 5d": {"electrons_per_atom": 6.4, "centre_eV": -3.93, "lower_mark_eV": -6.6, "upper_mark_eV": -0.4}, "O 2p": {"electrons_per_atom": 5.0, "centre_eV": -3.35, "lower_mark_eV": -6.2, "upper_mark_eV": -1.1}}, "shares_within_0.3_eV_of_the_valence_band_top_percent": {"O 2p": 49, "Ir 5d": 48, "the rest": 3}, "shares_within_0.3_eV_of_the_conduction_band_bottom_percent": {"Ir 5d": 56, "O 2p": 41, "the rest": 3}, "shares_of_the_highest_filled_state_percent": {"Ir 5d": 56, "O 2p": 42, "the rest": 2}, "shares_of_the_lowest_empty_state_percent": {"Ir 5d": 55, "O 2p": 43, "the rest": 2}}, "ground_state": {"method": "r²SCAN", "program": "our DFT code", "energy_above_hull_meV_per_atom": 30, "magnetic_order": "antiferromagnetic"}, "notes_on_the_results": {"notes": ["The remaining notes are on the crystal's structure and ground state.", "Without a U, the gap in r²SCAN of a compound with moments on an open d shell can be several times too narrow.", "By the formula's charges, its Ir has four 5d electrons, and in an octahedron spin–orbit coupling usually leaves such an ion with no moment (J = 0). So the real crystal may well have no moments on Ir, and no order of them. In our tests K₂OsBr₆ and Ba₂YIrO₆ kept their moments even with the coupling, though both are really non-magnetic (Warzanowski et al., doi:10.1103/PhysRevB.108.125120, 2023; and Hammerath et al., arXiv:1707.06027, 2017)."]}, "run_times": {"this_property": ["Our DFT code, r²SCAN single point with density of states (28 atoms, 100 k-points, 567-point k-mesh for the density of states, spin-polarised): 69 s on 16 vCPUs (Intel Xeon)."]}}